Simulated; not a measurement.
{"formula": "KNOF2", "space_group": "Pnma", "property": "refractive index and optical absorption", "method": {"name": "r²SCAN by independent particles, moved to HSE06's gap, without excitons, local fields, phonons or spin–orbit coupling", "program": "dft", "known_error": "In our tests on 54 crystals with direct gaps over 1.2 eV, it missed the refractive index measured below the gap by 3% on average, while Abbe numbers were about a quarter too high, and absorption near the edge was often only half the measured."}, "notes": ["Local fields, which are strong in a molecule or a molecular ion, would lower the index most along its bonds, and can halve the birefringence.", "The remaining notes are on the crystal's structure and ground state.", "The gap in r²SCAN is typically 20 to 30% too narrow, by our tests."], "caution": "The crystal's structure or ground state is in some doubt; see the notes after the results.", "values": {"refractive_index_at_long_wavelengths": 1.58, "electronic_permittivity": 2.51, "refractive_index_at_589_nm": 1.62, "refractive_index_at_589_nm_by_polarisation": {"along a": 1.53, "along b": 1.67, "along c": 1.66}, "birefringence_at_long_wavelengths": 0.123, "birefringence_at_589_nm": 0.139, "abbe_number": 22, "onset_of_direct_absorption_at_1_per_μm_eV": 5.14, "onset_above_band_gap_eV": 0.04, "onset_of_direct_absorption_at_10_per_μm_eV": 5.17, "direct_absorption_at_589_nm_per_μm": 0, "efficiency_of_an_ideal_solar_cell_0.5_μm_thick_by_direct_absorption_percent": 0.0}, "structure": {"cell": {"a": 6.838, "b": 6.279, "c": 7.309}, "sites": [["K", "4c", 0.1152, 0.25, 0.1172], ["N", "4c", 0.0191, 0.25, 0.7117], ["O", "4c", 0.0485, 0.25, 0.5628], ["F", "8d", 0.1739, 0.0186, 0.8156]], "relaxed_in": "r²SCAN", "starting_structure": "a calculated one from the Materials Project"}, "ground_state": {"method": "r²SCAN", "program": "dft", "energy_above_hull_meV_per_atom": 0, "magnetic_order": "none"}, "notes_on_the_results": {"notes": ["Every transition is moved up by 1.35 eV, which makes the least direct gap 5.14 eV, as in HSE06. The band gap in HSE06 is 5.11 eV, and without phonons nothing is absorbed between the two.", "The transition across r²SCAN's least direct gap, at Γ, is weak: its Kane energy 2|p|²/m is 0.23 eV, as a mean over polarisations (0.00 along a, 0.00 along b and 0.69 along c). That is summed over the 2 transitions within about 0.03 eV of the lowest. The first transition at that point whose mean Kane energy is 1 eV or more lies 0.81 eV higher. But absorption is strong just above that gap, so the transition across the least direct gap doesn't describe the edge.", "Some polarisation reaches 1 per μm at 5.14 eV, and at 5.23 eV all of them do, a spread of 0.09 eV. By axis, it is first reached at 5.23 eV along a, 5.15 eV along b and 5.14 eV along c.", "Up to 12 eV, the mean ε₂, smoothed, has peaks of 6.0 at 5.6 eV, 4.4 at 6.4 eV and 0.77 at 11.3 eV.", "The onsets share the error of HSE06's gap. In our tests on crystals other than halides to which it gave 4 to 6 eV, HSE06 missed 14 measured band gaps by 0.4 eV on average, nearly always too narrow, and 28 edges of absorption by as much, either way.", "The remaining notes are on the crystal's structure and ground state.", "The crystal's relaxation moved far from the starting structure."]}, "run_times": {"this_property": ["HSE06 single point with band energies (20 atoms, 3×3×3 k-mesh, bands at 9 k-points): 15 s on 16 vCPUs (AMD EPYC).", "r²SCAN single point with independent-particle optics, 2 runs (20 atoms, 54 k-points): 16 s (1 k-point for the optics, 37 empty bands) and 4.0 min (65 empty bands) on 4 vCPUs (AMD EPYC).", "Together these used 21 vCPU-minutes."]}}